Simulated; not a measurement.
{"formula": "Ti5Si4", "space_group": "P4_12_12", "property": "a calculation that gave no result", "of": {"calculation": "the Boltzmann equation for a metal", "settings": {"spin-orbit": false, "functional": "r2SCAN"}}, "method": {"name": "An attempt at harmonic phonons and their coupling to the electrons by linear response in r²SCAN, without spin–orbit coupling, and then at the Boltzmann equation", "program": "dft"}, "structure": {"cell": {"a": 6.684, "c": 12.157}, "sites": [["Ti", "4a", 0.1713, 0.1713, 0], ["Ti", "8b", 0.0028, 0.3458, 0.2178], ["Ti", "8b", 0.0041, 0.8507, 0.1219], ["Si", "8b", 0.0453, 0.3007, 0.8131], ["Si", "8b", 0.1427, 0.7946, 0.9227]], "relaxed_in": "r²SCAN", "starting_structure": "a calculated one from the Materials Project"}, "ground_state": {"method": "r²SCAN", "program": "dft", "energy_above_hull_meV_per_atom": 0, "magnetic_order": "none"}, "notes_on_the_results": {"notes": ["No value is given. The calculation needed more memory than a run is given here."]}, "run_times": {"this_calculation": ["r²SCAN single point, 2 runs (36 atoms): 15 s (16 k-points) and 73 s (192 k-points) on 4 vCPUs.", "r²SCAN relaxation (36 atoms, 64 k-points, 2 steps): 4 s on one H100 GPU.", "r²SCAN DFPT electron–phonon coupling with its ground state, Boltzmann resistivity and Eliashberg equations, out of memory (36 atoms, 108 k-points, 4-point q-mesh): 8.4 h on 60 vCPUs (Intel Xeon).", "Together these used 506 vCPU-hours and 4 s of an H100."]}}